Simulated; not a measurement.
{"formula": "TiOs", "space_group": "Pm-3m", "property": "relaxed structure and ground state", "method": {"name": "PBE+D3", "program": "dft", "in_general": "The crystal is relaxed with density functional theory in a plane-wave PAW code, using PBE+D3, with spin. That is PBE, a GGA functional, with the D3(BJ) correction for dispersion forces. DFT starts from a learned potential's guess (PET-MAD or PET-OMat) where that lies near the starting structure, and from the starting structure too where the guess goes far. A few collinear magnetic orders are tried wherever a moment survives, and the relaxation keeps the starting symmetry unless such an order lowers it. All this is at 0 K, for perfectly ordered crystals, without zero-point energy, spin–orbit coupling or a Hubbard U."}, "values": {"volume_Å3_per_atom": 14.38, "density_g_per_cm3": 13.75, "formation_energy_eV_per_atom": -0.728, "band_gap_eV": 0.0, "magnetic_order": "none"}, "structure": {"cell": {"a": 3.064}, "sites": [["Ti", "1a", 0, 0, 0], ["Os", "1b", 0.5, 0.5, 0.5]], "relaxed_in": "PBE+D3", "starting_structure": "a measured one from the Crystallography Open Database", "before_relaxation": {"space_group": "Pm-3m", "cell": {"a": 3.08}, "sites": [["Ti", "1a", 0, 0, 0], ["Os", "1b", 0.5, 0.5, 0.5]]}}, "measured": ["Measured at an unlisted temperature: a = 3.080 Å (Russian Metallurgy, page 147, 1971; COD 1537945). The relaxed volume is 1.6% smaller."], "notes_on_the_results": {"notes": ["Relaxed TiOs: space group Pm-3m, 2 atoms in the primitive cell, 14.38 Å³ per atom, 13.75 g/cm³", "Neighbours: Ti has 8 Os at 2.65 Å and 6 Ti at 3.06 Å. Os has 8 Ti at 2.65 Å and 6 Os at 3.06 Å.", "Formation energy: −0.728 eV per atom, from ω-Ti (space group P6/mmm; PBE+D3 puts this form 15 meV per atom lower than hcp Ti) and hcp Os (space group P6_3/mmc).", "Magnetism: no moments. No lower state came from starting with parallel spins.", "Band gap (PBE+D3): none, so it is a metal. Its electrons could fill whole bands, but these overlap the next by at least 1.51 eV. The density of states at the Fermi level, averaged over about 0.1 eV, is 0.19 per eV per atom."]}, "run_times": {"this_calculation": ["PBE+D3 single point, 4 runs (2 atoms): from 4 s to 5 s (both of those: 2,048 k-points, spin-polarised, light settings) on 4 vCPUs (Intel Xeon), summing to 18 s.", "PBE+D3 relaxation, 2 runs (2 atoms): 7 s (6,750 k-points, 4 steps) and 8 s (3,456 k-points, 5 steps) on 4 vCPUs (Intel Xeon).", "PBE+D3 single point with band energies (2 atoms, 1,458 k-points, bands at 248 k-points): 6 s on 4 vCPUs (Intel Xeon).", "s-dftd3, D3 dispersion energies at several volumes (2 atoms): 1 s on 4 vCPUs (Intel Xeon).", "Together these used 2.7 vCPU-minutes."]}}